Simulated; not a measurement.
{"formula": "BiCuW2O8", "space_group": "P-1", "property": "surface energy and band edges", "of": {"face": "(1 0 1)", "termination": "O, with O at 0.38 Å and O at 0.65 Å beneath it as cut"}, "method": {"name": "r²SCAN on a slab, with HSE06 for the band edges that are marked so", "program": "dft", "known_error": "In our tests on ten faces, ionisation energies were on average 0.4 eV off in HSE06 and 0.8 in r²SCAN, and up to 1.1 and 1.7 too low (MgO), and seven faces' affinities 0.3 and 0.4 eV off on average, and up to 0.9 and 1.2; the surface energy is untested."}, "notes": ["The band edges are the crystal's own, and leave out the face's states in the gap.", "The slab is bare and stoichiometric. A learned potential (PET-OMat) chose its cut and starting positions, from which r²SCAN relaxed it, with its middle held. A reconstruction may have been missed.", "The remaining notes are on the crystal's structure and ground state.", "A measured crystal that otherwise matches it is reported with a distortion to a lower symmetry, which the calculated one lacks.", "r²SCAN binds monovalent Cu in oxides too weakly against divalent Cu and the metal, by about 0.1 eV for each Cu atom in our test against measurement. So it makes Cu₂O unstable against CuO and Cu, though the real one is stable.", "r²SCAN puts Cu's and Ag's filled d levels too high, so such a compound's gap is typically 0.8 to 1.5 eV too narrow, and can close.", "With spin–orbit coupling a gap in r²SCAN is usually too narrow, so it needn't be nearer the real one than the gap without."], "values": {"surface_energy_J_per_m2": 0.43, "ionisation_energy_eV": 5.54, "electron_affinity_eV": 4.19, "ionisation_energy_hse06_eV": 6.26, "electron_affinity_hse06_eV": 3.9, "gap_at_face_eV": 1.17, "filled_surface_states_above_valence_top_eV": 0.18, "tensile_surface_stress_averaged_over_directions_N_per_m": 1.6, "outer_atoms_move_out_from_slab_middle_A": {"O": -0.02}}, "structure": {"cell": {"a": 5.01, "b": 6.052, "c": 6.161, "alpha": 109.45, "beta": 92.08, "gamma": 112.49}, "sites": [["Bi", "1a", 0, 0, 0], ["Cu", "1f", 0.5, 0, 0.5], ["W", "2i", 0.2443, 0.4767, 0.6667], ["O", "2i", 0.003, 0.254, 0.7759], ["O", "2i", 0.032, 0.6899, 0.6623], ["O", "2i", 0.4608, 0.2968, 0.5227], ["O", "2i", 0.4965, 0.7255, 0.9244]], "relaxed_in": "r²SCAN", "starting_structure": "a measured one from the Crystallography Open Database", "slab": {"atoms": 72, "thickness_A": 19.6, "surface_cell": {"a": 6.05, "b": 8.08, "gamma": 89.0}}}, "ground_state": {"method": "r²SCAN", "program": "dft", "energy_above_hull_meV_per_atom": 28, "magnetic_order": "none"}, "notes_on_the_results": {"notes": ["The cut breaks 4.1 Bi–O (2.35 Å) and 4.1 W–O (2.10 Å) bonds per nm², besides 4.1 Cu–O (2.57 Å) contacts, for the two new faces together.", "The values leave out spin–orbit coupling, which takes the crystal's gap from 1.35 to 0.94 eV, and can move both band edges.", "The remaining notes are on the crystal's structure and ground state.", "The crystal's relaxation began in space group P1 with 12 atoms in the primitive cell, and ended within 0.03 Å of the higher symmetry of space group P-1."]}, "run_times": {"this_property": ["The learned potential PET-OMat, first guess at the structure, which DFT may not use (12 atoms): 11 s on 4 vCPUs (AMD EPYC).", "The learned potential PET-OMat, screening and relaxations of candidate slabs, 3 runs (at most 128 atoms): from 2.8 min (1 face) to 11 min (13 faces) on 16 vCPUs (AMD EPYC), summing to 17 min.", "r²SCAN relaxation in a fixed cell, 6 runs (cell with vacuum): from 42 s (48 atoms, 6 k-points, 10 steps) to 1.7 min (96 atoms, 6 k-points, 9 steps) on 16 vCPUs (AMD EPYC), summing to 6.5 min.", "r²SCAN single point, 11 runs: from 9 s (24 atoms, 45 k-points) to 66 s (96 atoms, 9 k-points, cell with vacuum) on 16 vCPUs (AMD EPYC), summing to 5.2 min.", "r²SCAN single point (12 atoms, 96 k-points): 14 s on 4 vCPUs (AMD EPYC).", "r²SCAN single point with band energies, 3 runs (cell with vacuum): from 70 s (72 atoms, 12 k-points, bands at 20 k-points) to 2.2 min (96 atoms, 9 k-points, bands at 20 k-points) on 16 vCPUs (AMD EPYC), summing to 4.7 min.", "r²SCAN single point with band energies, 2 runs (12 atoms, bands at 1 k-point): 10 s (48 k-points) and 18 s (120 k-points) on 4 vCPUs (AMD EPYC).", "HSE06 single point with band energies (12 atoms, 120 k-points, bands at 5 k-points): 48 s on 16 vCPUs (AMD EPYC).", "HSE06 single point, 3 runs (cell with vacuum): from 51 s (48 atoms, 4 k-points) to 1.8 min (48 atoms, 6 k-points) on 16 vCPUs (AMD EPYC), summing to 4.3 min.", "Together these used 10 vCPU-hours.", "These runs were for 3 cuts of its faces together."]}}